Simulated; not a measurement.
{"formula": "TlYGa2I6", "space_group": "R3", "property": "Bader charges", "method": {"name": "r²SCAN+rVV10, with Bader's analysis of the density", "program": "our DFT code", "known_error": "In our tests on over 100 crystals, our DFT code's and VASP's mean charges of an element differed by 0.01 e in the median, and by about 0.3 e at most, in perchlorates, where our DFT code's match a calculation with all the electrons."}, "notes": ["A Bader charge is not an oxidation state: in a salt it's usually smaller, and in an alloy it also counts how the atoms share the space.", "Our own script averages the atoms' charges, and gives any maximum of the density on a bond between two like atoms of a non-metal or metalloid to those atoms.", "The values leave out spin–orbit coupling.", "The remaining notes are on the crystal's structure and ground state.", "The gap of a halide in r²SCAN+rVV10 is typically 25 to 35% too narrow, by our tests.", "With spin–orbit coupling a gap in r²SCAN+rVV10 is usually too narrow, so it needn't be nearer the real one than the gap without."], "structure": {"cell": {"a": 8.009, "c": 22.197}, "sites": [["Tl", "3a", 0, 0, 0], ["Y", "3a", 0, 0, 0.4927], ["Ga", "3a", 0, 0, 0.3094], ["Ga", "3a", 0, 0, 0.8201], ["I", "9b", 0.0003, 0.3139, 0.5673], ["I", "9b", 0.03, 0.7138, 0.4086]], "relaxed_in": "r²SCAN+rVV10", "starting_structure": "a calculated one from the Alexandria database"}, "values": {"mean_charges_e": {"Tl": 0.62, "Y": 1.96, "Ga": 0.56, "I": -0.62}, "mean_basin_volumes_Å3": {"Tl": 33.7, "Y": 16.1, "Ga": 24.0, "I": 51.0}}, "ground_state": {"method": "r²SCAN+rVV10", "program": "our DFT code", "energy_above_hull_meV_per_atom": 103, "magnetic_order": "none"}, "run_times": {"this_property": ["Our DFT code, r²SCAN+rVV10 single point with Bader charges (10 atoms, 100 k-points): 46 s on 4 vCPUs (AMD EPYC)."]}}